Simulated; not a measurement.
{"property": "hyperfine couplings of a paramagnetic defect, as ESR and ENDOR would see them", "host": "3C-SiC", "formula": "SiC", "defect": "B on a site of Si next to B on a site of Si", "symbol": "B_Si–B_Si", "charge": -1, "spin_S": "1/2", "method": "Every coupling is calculated by DFT, and not measured, in the plane-wave PAW program VASP 6.6.1 (a patched build), with the tensors as in Szász, Hornos, Marsman and Gali (Phys. Rev. B 88, 075202). Each is under its method's name: the screened hybrid HSE06; DD-PBE0, an unscreened hybrid with a share of 1/ε∞ = 0.153 of exact exchange (with ε∞ from r²SCAN in our DFT code); the meta-GGA r²SCAN; or the GGA PBEsol. With less exact exchange a trapped carrier tends to spread further. The cell has 216 sites, on r²SCAN's lattice from our DFT code, with the Γ point alone, a cutoff of 400 eV and the PAW files B, C and Si_GW. The starting structure and the spin came from an earlier search over sites, shapes and spins, in r²SCAN and HSE06 in our DFT code. HSE06 relaxed it at that spin, aiming at forces under 0.05 eV/Å. Each method was then made self-consistent at that one structure and spin, from HSE06's orbitals. The contact term includes VASP's perturbative term for the core's polarisation at B and C, which VASP finds with a GGA's potential in every method. It leaves out the frozen core's polarisation at Si. The calculation is scalar-relativistic, with no spin–orbit coupling, and so has no g shift and no orbital term. It has no vibrations either. Nuclear spins, moments and abundances are from EasySpin's table, after Stone (IAEA INDC(NDS)-0658 and 0650).", "lab_check": "For nuclei other than transition-metal guests' own, the method passed its check against 73 measured couplings of 45 centres: HSE06's median error in a coupling's size was 7%, with 65 within 30%. DD-PBE0's was 7%, r²SCAN's 10% and PBEsol's 19%. HSE06's median error in 16 measured quadrupole couplings' sizes was 8%, and 58 of 71 centres had the point group of their source's model. Signs weren't checked, and many of the measured values were read from abstracts or from others' tables. Another 8 measured centres have no finished calculation.", "known_error": "In tests in HSE06 on a few centres, the largest coupling of the atom with the most spin changed by up to 7% in a cell twice as large (5 centres, in SiC, AlN, Si₃N₄ and HfO₂), by up to 3% with a higher cutoff and finer grids (9 centres), and by under 1% when relaxed further (10). In the first two of those tests, weaker couplings changed by up to 11% and 6%. All of those were at the Γ point. For five more centres in smaller cells of InGaZnO₄, In₂O₃ and ZnO, three of them at a mean-value point, the higher cutoff and finer grids changed none by over 4%. In narrower gaps the spin reaches further, and the errors are larger: for Se⁺ in Si, in PBEsol, 512 sites on a mesh changed the nearest Si's coupling by about 20%, and a weaker one by over a factor of two. Each PAW file was tested on a few small radicals or free ions, against all-electron X2C in PySCF in the same functional, with the coupling's operator by our own code. Each isotope below has VASP's error in a for the worst test with s-like spin, and for the worst with pure p or d spin, whose a comes from polarisation alone, where there was such a test. Those errors are percentages of the all-electron HSE06 value, and a positive one lies on the side away from zero. With p or d spin, much of r²SCAN's and PBEsol's difference from HSE06 in a is this error in the core's treatment, so b and the atoms' spins compare the functionals more fairly. The field gradients weren't tested in that way. Quadrupole couplings of B, Zn, Ga, Ge and In may be somewhat off. Searching 61 defects again, with three times the random moves, found a lower state at 7 of their 183 stable charges (4%).", "definitions": "Couplings are for H = S·A·I, with the state's whole spin S, and include the sign of the isotope's magnetic moment. The isotropic part a is the contact term. The axial part b is half of the dipolar principal value of largest size, so an axial tensor has a + 2b along its axis and a − b across it. At g = 2, 28.0 MHz splits a line by 1 mT. Vzz is the electric field gradient's principal value of largest size, and η is |Vxx − Vyy|/|Vzz|. In the methods other than HSE06, b and Vzz are from the principal values whose axes lie nearest to HSE06's. An atom's spin is the net spin, in electrons, of all the space that is nearer to it than to any other atom, so a vacancy's is shared among its neighbours. The parts by angular momentum are those within its PAW sphere, which misses much of a diffuse orbital and can take in some of a neighbour's. Places are in Å from the defect's middle. They and the axes are in the Cartesian frame of the primitive cell below. A small v is a vacancy.", "notes": ["No mesh was run in this host to show the one k-point's error. In most centres in 4H-SiC a mesh moves some shell's coupling by over a tenth in PBEsol, so some here are probably as rough."], "structure_in_HSE06": {"in_words": "One B lies 0.35 Å from a 4-fold site of Si, with 3 C at 1.65 to 1.66 Å. One B lies on a 4-fold site of Si, with 4 C at 1.67 to 1.79 Å. Those two atoms are 3.38 Å apart.", "atoms_as_element_x_y_z_spin": ["B -0.10 -1.19 -1.19 0.05", "B 0.10 1.19 1.19 -0.01", "C -0.91 -2.01 -0.01 0.03", "C -0.91 -0.01 -2.01 0.03", "C 1.09 -2.01 -2.01 0.02", "C 1.20 0.30 0.30 0.60", "C -0.91 2.20 0.17 0.01", "C -0.91 0.17 2.20 0.01", "C 1.14 2.22 2.22 0.06"]}, "spin_on_all_atoms_by_element": {"HSE06": {"B": 0.05, "C": 0.89, "Si": 0.07}, "DD-PBE0": {"B": 0.05, "C": 0.88, "Si": 0.07}, "r²SCAN": {"B": 0.04, "C": 0.9, "Si": 0.06}, "PBEsol": {"B": 0.06, "C": 0.85, "Si": 0.09}}, "isotopes": {"¹¹B": {"I": "3/2", "γ/2π_MHz/T": 13.663, "Q_barn": 0.04059, "natural_abundance_percent": 80.1, "tests_on_radicals": {"with s-like spin": {"all_electron_a_in_HSE06_MHz": 375, "VASP's_error_percent": {"HSE06": 1, "r²SCAN": 2, "PBEsol": 4}}, "with pure p spin": {"all_electron_a_in_HSE06_MHz": -22.0, "VASP's_error_percent": {"HSE06": 99, "r²SCAN": -81, "PBEsol": 5}}, "VASP's_error_in_b_in_HSE06_percent": 2}}, "¹³C": {"I": "1/2", "γ/2π_MHz/T": 10.708, "natural_abundance_percent": 1.07, "tests_on_radicals": {"with s-like spin": {"all_electron_a_in_HSE06_MHz": 288, "VASP's_error_percent": {"HSE06": 1, "r²SCAN": 9, "PBEsol": 5}}, "with pure p spin": {"all_electron_a_in_HSE06_MHz": 83.2, "VASP's_error_percent": {"HSE06": 5, "r²SCAN": 40, "PBEsol": 19}}, "VASP's_error_in_b_in_HSE06_percent": 3}}, "²⁹Si": {"I": "1/2", "γ/2π_MHz/T": -8.465, "natural_abundance_percent": 4.6832, "tests_on_radicals": {"with s-like spin": {"all_electron_a_in_HSE06_MHz": -416, "VASP's_error_percent": {"HSE06": 1, "r²SCAN": -5, "PBEsol": 2}}, "with pure p spin": {"all_electron_a_in_HSE06_MHz": -145, "VASP's_error_percent": {"HSE06": 3, "PBEsol": 8}}, "VASP's_error_in_b_in_HSE06_percent": -1}}}, "about_the_shells": "No symmetry was imposed on the runs. The approximate point group has those of the crystal's operations that keep the nearby atoms within 0.07 Å (0.2 Å in a flexible network, if its bonds match), and the main spins and their couplings within 15%, in HSE06 or on a mesh if one was run. Spins and tensors are averaged over it, since the supercell and its k-point often have less symmetry than the defect. Where they split like nuclei by more than that, the group found is too low. A shell is the nuclei of one element that lie about as far from the defect's middle and whose principal values match within about 5% of the largest, by symmetry or by chance. Its values are their mean, and its place, neighbours and axis are those of one of them. Only the defect's own atoms, those with the most spin and the most strongly coupled are given, and none that lies nearly as close to the defect's image in the next cell. The values are for one frozen structure, whose spin can be gathered on fewer atoms than ESR finds. A real centre that hops or tunnels between like distortions shows their average, and one on another of the host's sites may differ.", "approximate_point_group": "Cs", "shells": [{"nucleus": "¹¹B", "count": 1, "role": "the defect's own", "place_Å": "0.10 1.19 1.19", "from_the_nearest_atom_with_the_most_spin_Å": 1.67, "neighbours": "4 C at 1.67 to 1.79 Å", "spin_on_each_atom": {"HSE06": -0.006, "DD-PBE0": -0.004, "r²SCAN": -0.011, "PBEsol": 0.003}, "spin_in_its_sphere_in_HSE06": {"s": -0.004, "p": -0.011}, "isotropic_a_MHz": {"DD-PBE0": -17.8, "r²SCAN": -23.0}, "core's_part_of_a_in_HSE06_MHz": 1.46, "axial_b_MHz": {"HSE06": 1.49, "DD-PBE0": 1.42, "r²SCAN": 1.41, "PBEsol": 1.23}, "principal_values_in_HSE06_MHz": [-21.7, -20.6, -16.7], "axis_of_b_in_HSE06": "-0.57 0.58 0.58", "quadrupole_coupling_eQVzz/h_MHz": {"HSE06": -0.54, "DD-PBE0": -0.56, "r²SCAN": -0.58, "PBEsol": -0.59}, "η_in_HSE06": 0.69}, {"nucleus": "¹¹B", "count": 1, "role": "the defect's own", "place_Å": "-0.10 -1.19 -1.19", "from_the_nearest_atom_with_the_most_spin_Å": 2.48, "neighbours": "3 C at 1.65 to 1.66 Å", "spin_on_each_atom": {"HSE06": 0.054, "DD-PBE0": 0.054, "r²SCAN": 0.047, "PBEsol": 0.054}, "spin_in_its_sphere_in_HSE06": {"p": 0.015}, "isotropic_a_MHz": {"DD-PBE0": -2.07, "r²SCAN": -3.74}, "core's_part_of_a_in_HSE06_MHz": -2.58, "axial_b_MHz": {"HSE06": 3.64, "DD-PBE0": 3.66, "r²SCAN": 3.36, "PBEsol": 3.54}, "principal_values_in_HSE06_MHz": [-7.19, -7.15, 3.74], "axis_of_b_in_HSE06": "0.59 0.57 0.57", "quadrupole_coupling_eQVzz/h_MHz": {"HSE06": 3.82, "DD-PBE0": 3.71, "r²SCAN": 3.73, "PBEsol": 3.37}, "η_in_HSE06": 0.03}, {"nucleus": "¹³C", "count": 1, "role": "the one with the most spin in HSE06", "place_Å": "1.20 0.30 0.30", "neighbours": "1 B at 1.67 Å and 2 Si at 1.87 Å", "spin_on_each_atom": {"HSE06": 0.6, "DD-PBE0": 0.573, "r²SCAN": 0.59, "PBEsol": 0.491}, "spin_in_its_sphere_in_HSE06": {"s": 0.02, "p": 0.301}, "isotropic_a_MHz": {"DD-PBE0": 63.5, "r²SCAN": 119}, "core's_part_of_a_in_HSE06_MHz": -61.4, "axial_b_MHz": {"HSE06": 53.5, "DD-PBE0": 51.7, "r²SCAN": 54.3, "PBEsol": 44.1}, "principal_values_in_HSE06_MHz": [178, 17.5, 16.9], "axis_of_b_in_HSE06": "0.59 0.57 0.57"}, {"nucleus": "¹³C", "count": 1, "place_Å": "1.14 2.22 2.22", "from_the_nearest_atom_with_the_most_spin_Å": 2.72, "neighbours": "1 B at 1.79 Å and 3 Si at 1.88 Å", "spin_on_each_atom": {"HSE06": 0.064, "DD-PBE0": 0.067, "r²SCAN": 0.069, "PBEsol": 0.073}, "spin_in_its_sphere_in_HSE06": {"s": 0.007, "p": 0.035}, "isotropic_a_MHz": {"DD-PBE0": 43.9, "r²SCAN": 49.8}, "core's_part_of_a_in_HSE06_MHz": -6.29, "axial_b_MHz": {"HSE06": 6.39, "DD-PBE0": 6.68, "r²SCAN": 6.85, "PBEsol": 7.21}, "principal_values_in_HSE06_MHz": [58.1, 39.0, 38.8], "axis_of_b_in_HSE06": "0.38 0.66 0.66"}, {"nucleus": "²⁹Si", "count": 2, "place_Å": "2.25 1.20 -0.96", "from_the_nearest_atom_with_the_most_spin_Å": 1.87, "neighbours": "4 C at 1.87 to 1.90 Å", "spin_on_each_atom": {"HSE06": 0.011, "DD-PBE0": 0.012, "r²SCAN": 0.008, "PBEsol": 0.013}, "spin_in_its_sphere_in_HSE06": {"s": -0.003, "p": -0.006, "d": 0.011}, "isotropic_a_MHz": {"DD-PBE0": 25.5, "r²SCAN": 27.4}, "axial_b_MHz": {"HSE06": 0.99, "DD-PBE0": 0.84, "r²SCAN": 0.88, "PBEsol": 0.42}, "principal_values_in_HSE06_MHz": [30.1, 27.9, 26.3]}, {"nucleus": "¹³C", "count": 2, "place_Å": "3.38 0.10 2.29", "from_the_nearest_atom_with_the_most_spin_Å": 2.96, "neighbours": "4 Si at 1.88 to 1.90 Å", "spin_on_each_atom": {"HSE06": 0.036, "DD-PBE0": 0.036, "r²SCAN": 0.037, "PBEsol": 0.039}, "spin_in_its_sphere_in_HSE06": {"s": 0.003, "p": 0.02}, "isotropic_a_MHz": {"DD-PBE0": 13.9, "r²SCAN": 16.9}, "core's_part_of_a_in_HSE06_MHz": -3.94, "axial_b_MHz": {"HSE06": 3.92, "DD-PBE0": 4.01, "r²SCAN": 4.15, "PBEsol": 4.15}, "principal_values_in_HSE06_MHz": [22.8, 11.2, 10.9], "axis_of_b_in_HSE06": "0.65 0.31 0.69"}, {"nucleus": "¹³C", "count": 2, "place_Å": "-0.91 -2.01 -0.01", "from_the_nearest_atom_with_the_most_spin_Å": 3.14, "neighbours": "1 B at 1.65 Å and 3 Si at 1.90 to 1.91 Å", "spin_on_each_atom": {"HSE06": 0.027, "DD-PBE0": 0.028, "r²SCAN": 0.029, "PBEsol": 0.031}, "spin_in_its_sphere_in_HSE06": {"s": 0.002, "p": 0.015}, "isotropic_a_MHz": {"DD-PBE0": 8.48, "r²SCAN": 12.0}, "core's_part_of_a_in_HSE06_MHz": -2.94, "axial_b_MHz": {"HSE06": 3.1, "DD-PBE0": 3.2, "r²SCAN": 3.33, "PBEsol": 3.4}, "principal_values_in_HSE06_MHz": [15.3, 6.16, 5.89], "axis_of_b_in_HSE06": "0.69 0.68 0.23"}, {"nucleus": "²⁹Si", "count": 2, "place_Å": "-2.06 -3.16 -1.00", "from_the_nearest_atom_with_the_most_spin_Å": 4.92, "neighbours": "4 C at 1.88 to 1.90 Å", "spin_on_each_atom": {"HSE06": 0.009, "DD-PBE0": 0.01, "r²SCAN": 0.01, "PBEsol": 0.011}, "spin_in_its_sphere_in_HSE06": {"s": 0.001, "p": 0.006, "d": 0.001}, "isotropic_a_MHz": {"DD-PBE0": -9.98, "r²SCAN": -10.9}, "axial_b_MHz": {"HSE06": -2.18, "DD-PBE0": -2.24, "r²SCAN": -2.25, "PBEsol": -2.35}, "principal_values_in_HSE06_MHz": [-14.2, -7.8, -7.64], "axis_of_b_in_HSE06": "0.58 0.57 0.59"}], "agreement_between_methods": {"about": "Each is against HSE06. The overlap is 1 − Σ|s − s′|/Σ(|s| + |s′|) over all atoms, and is 1 where their spins are the same. The counts and the mean are over the shells above that have a principal value of 5 MHz or more in HSE06, and the mean is of the changes' sizes, in the principal value whose axis lies nearest to that of HSE06's largest.", "DD-PBE0": {"overlap_of_the_atoms'_spins": 0.97, "shells_with_the_same_sign_of_a": "8 of 8", "same_strongest_shell": true, "mean_change_in_the_largest_principal_value_percent": 7}, "r²SCAN": {"overlap_of_the_atoms'_spins": 0.97, "shells_with_the_same_sign_of_a": "8 of 8", "same_strongest_shell": true, "mean_change_in_the_largest_principal_value_percent": 12}, "PBEsol": {"overlap_of_the_atoms'_spins": 0.89, "shells_with_the_same_sign_of_a": "7 of 8", "same_strongest_shell": true, "mean_change_in_the_largest_principal_value_percent": 25}}, "host_crystal": {"space_group": "F-43m", "primitive_cell_Å": ["2.1783 -2.1783 0.0000", "-2.1783 0.0000 -2.1783", "2.1783 2.1783 0.0000"], "supercell_matrix": [[-3, 0, 3], [-3, 0, -3], [-3, -6, -3]], "nearest_image_Å": 13.1}, "run_times": ["a rough start in PBEsol or PBEsol+U, an HSE06 relaxation, and the couplings in HSE06 and then in the three other methods, in VASP (216 atoms): 4,632 s on 16 vCPUs (AMD EPYC)."]}